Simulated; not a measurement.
{"formula": "V2WRu", "space_group": "P4/mmm", "property": "orbital make-up of the electronic states", "method": {"name": "r²SCAN, with Löwdin's projections of the states", "program": "our DFT code", "known_error": "In our tests on 61 crystals, our DFT code and VASP agreed within 0.05 eV on a centre and 1 point on a share nine times in ten, but another choice of orbitals often changes a share by 10 to 60% of itself, and typically moves a centre by 0.1 eV, or by 0.3 for an early metal's d and 0.7 for a metal's p."}, "notes": ["Our DFT code projects the states on free atoms' orbitals, made orthogonal by Löwdin's method, and our own script averages over energy, so counts and shares are approximate.", "A shell's centre is the mean energy of the middle 80% of its filled states, over all its element's atoms, and its marks are the means around their 10% and 90% points. Its count includes its share of the bonds, so a formally empty shell has one too.", "Energies are from the Fermi level, and states are counted down to −12 eV, or −17 for V 3d and W 5d. A shell may have gaps between its marks, so its centre is a mean and needn't be a level. Weight in a distant band can pull a mark far out, and the centre too.", "Densities of states are of both spins, and are converged to about 5%, except beside narrow peaks and in dips. Those at the Fermi level are averaged over about 0.1 eV, so beside a steep edge they take in its tail.", "The rest of the states lies in shells that aren't named, such as most elements' outer s, or in no orbital, as between the atoms. Most metals' empty p shells aren't projected on, so their neighbours' counts and shares take in part of that weight.", "These states are calculated without spin–orbit coupling, which would split W 5d."], "values": {"filled_shells": {"V 3d": {"electrons_per_atom": 3.8, "centre_eV": -2.42, "lower_mark_eV": -4.5, "upper_mark_eV": -0.8}, "W 5d": {"electrons_per_atom": 5.1, "centre_eV": -2.72, "lower_mark_eV": -4.7, "upper_mark_eV": -0.9}, "Ru 4d": {"electrons_per_atom": 7.3, "centre_eV": -3.34, "lower_mark_eV": -4.9, "upper_mark_eV": -1.6}}, "states_at_the_fermi_level_per_eV_per_atom": 0.47, "mean_states_per_eV_per_atom_in_ranges_from_the_fermi_level": {"−1.5 to 0 eV": 0.76, "−0.3 to 0 eV": 0.51, "0 to 0.3 eV": 0.67, "0 to 1.5 eV": 1.32}, "shares_at_the_fermi_level_percent": {"V 3d": 56, "W 5d": 16, "Ru 4d": 16, "the rest": 13}, "states_at_the_fermi_level_per_eV_per_atom_of_its_element": {"V 3d": 0.52, "W 5d": 0.3, "Ru 4d": 0.3}}, "structure": {"cell": {"a": 3.024, "c": 6.08}, "sites": [["V", "2g", 0, 0, 0.2506], ["W", "1c", 0.5, 0.5, 0], ["Ru", "1d", 0.5, 0.5, 0.5]], "relaxed_in": "r²SCAN", "starting_structure": "a calculated one from the Alexandria database"}, "ground_state": {"method": "r²SCAN", "program": "our DFT code", "energy_above_hull_meV_per_atom": 22, "magnetic_order": "none"}, "notes_on_the_results": {"notes": ["Within 1.5 eV of the Fermi level the density of states, per eV and atom and averaged over about 0.1 eV, is highest (1.96) at +1.25 eV. Within 1.5 eV of the Fermi level it is lowest (0.43) at −0.05 eV."]}, "run_times": {"this_property": ["Our DFT code, r²SCAN single point with density of states (4 atoms, 864 k-points, 5,324-point k-mesh for the density of states): 35 s on 4 vCPUs (Intel Xeon)."]}}